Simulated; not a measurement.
{"film": "amorphous In–Ga–Zn oxide (In:Ga:Zn = 5:1:6)", "defect": "an oxygen vacancy", "method": "Plane-wave PAW DFT in VASP 6.6.1, with the potentials In_d, Ga_d_GW, Zn, O and H, at 450 eV, in a periodic amorphous cell of about 72 metal atoms, made self-consistent at the one k-point (¼, ¼, ¼). Each run begins with a rough one in PBEsol, which in a charged cell gives a BRMIX warning, as it starts from neutral atoms. Every run is a single point at a structure that r²SCAN relaxed in our DFT code, in a cell that a learned potential had quenched. A defect's structure is a minimum from a search about one site. It needn't be the lowest there, nor its charge the stable one. The cell has one defect for about 100 O, and a uniform background cancels any charge. Its O are matched to the perfect film's by the least movement, which also names any vacant site, and a distance from the defect is from the nearest of that site and its H. The O K edge is the absorption of X-rays by one O's 1s electron, in the dipole approximation, as the mean of three polarisations. The cell is made self-consistent, without spin, with a whole 1s electron or half of one taken from that O and from the cell, in the meta-GGA r²SCAN or LAK. With that density held, the empty levels are found at four special k-points. A line's energy is its level, plus the cost in total energy of the whole hole in the same functional, plus one constant for each method, which puts crystalline ZnO's highest peak at 537.6 eV, the median of seven published spectra, which span 1.1 eV. Lines are Gaussians, 1 eV wide at half height, and there are no vibrations or excitations of a second electron. Everything is for 528 to 548 eV. The edge is where the cross-section first reaches 0.25 Mb, the mean energy is weighted by it, and a peak is a maximum that stands out by 3% of the highest. An initial-state shift is the depth of r²SCAN's 1s level with no hole, less the mean in the perfect cell. For that, the levels of the half of the atoms that lie furthest from the defect are aligned with the perfect cell's. The O is the hydroxyl's, or at a vacancy the one within 4 Å whose level the vacancy changes most, up or down. It's compared with the O at the same site of the perfect film. A film's spectrum would be the mean over all its O. In, Ga and Zn count as bonded to O within 2.65, 2.35 and 2.5 Å, and to H within 2.45, 2.2 and 2.25, and H to O within 1.3.", "film's_making": "The film is modelled by 7 cubic, periodic and stoichiometric cells of 162 atoms, with no surface and no hydrogen of their own. A learned potential cooled each from a melt, at 10 K/ps from 1,900 to 700 K, at no pressure. 1 more of this film's cells was dropped for beginning to crystallise. r²SCAN relaxed the cells to zero pressure, though a cube keeps a shear stress of about 1 GPa, and aged them: it put a vacancy (neutral, and +2) or a proton at each O, or a hydride beside each metal atom, relaxed, undid that and relaxed again, and kept any form that was over 0.04 eV lower with no O–O or metal–metal bond. A wider search can still find lower ones. A sputtered or ALD film isn't made so, and its structure may differ.", "known_errors": "At three sites in r²SCAN with a whole hole, a 3×3×3 mesh in place of the four k-points changed the cross-section by 1% on average, and moved the edge and peaks by at most 0.1 eV, though a faint peak can come or go. No larger cell was tried, and no second code has repeated a spectrum.", "lab_check": "Six measured peaks of crystalline β-Ga₂O₃, In₂O₃ and Mg(OH)₂ were compared with our nearest ones. On the scale that we had fixed beforehand, from the highest peaks of ZnO and MgO, r²SCAN's with a whole hole were 1.0 eV off on average, or 30% of the peaks' spacing, which misses our bar of 15%. That matched different peaks of MgO, so after seeing the spectra we set the scale here on ZnO alone. On it the miss is 0.5 eV (15%) with a whole hole in either functional, which is no fresh test. Half a hole does as well on the oxides, but gives no separate first peak in the hydroxide. The heights weren't checked, and we found no measured spectrum of a film like these or of a defect.", "series": "O K edges: oxygen vacancies in amorphous In–Ga–Zn oxide (In:Ga:Zn = 5:1:6)", "cell": {"name": "cell 5, site 148", "atoms_with_no_defect": "In30 Ga6 Zn36 O90", "side_Å": 12.78, "film's_density_g/cm³": 6.14}, "charge": "0", "metals_about_the_vacant_site_in_the_perfect_film": "In2Zn2", "atoms_within_4_Å_of_the_defect_or_described_below,_by_their_numbers_in_this_cell,_xyz_in_Å": "the vacant site: 0.00 0.00 0.00; In 19: -1.42 -0.55 -0.98; O 147: 1.50 0.32 1.11; In 26: 1.54 -0.97 -0.58; Zn 68: 0.52 1.94 0.30; Zn 38: 0.35 -0.52 2.49; O 140: 0.56 2.22 -1.81; O 148: -1.56 -0.17 2.50; O 132: 0.84 -2.91 -0.48; O 91: -1.19 2.84 0.45; O 128: -3.17 0.35 -0.02; O 151: 1.77 -0.49 -2.65; O 111: -2.44 -2.38 -0.98; O 122: 1.10 -2.34 2.49; O 107: -1.89 -0.47 -3.02; Ga 30: 1.30 1.21 -3.20; O 114: 2.13 2.90 0.76; Ga 31: 3.06 1.31 1.59; Zn 40: -2.94 2.06 1.04; O 152: 0.09 2.26 3.01; Ga 34: 0.82 -3.63 1.19; O 130: 3.55 -1.72 -0.35", "about_this_form": ["In r²SCAN this form's highest filled level lies 0.3 to 0.7 eV under the conduction edge. "], "O": "atom 122", "is": "the most changed O within 4 Å", "neighbours_(and_how_many_O_each_metal_has)": "Ga at 1.85 Å (4 O), Zn at 1.97 Å (4 O), Zn at 2.10 Å (4 O), In at 2.24 Å (6 O)", "from_the_defect_Å": 3.59, "in_the_perfect_film": "Ga at 1.83 Å (4 O), Zn at 1.98 Å (5 O), In at 2.14 Å (6 O), Zn at 2.35 Å (5 O)", "moved_from_there_Å": 0.23, "initial-state_shift_in_r²SCAN_eV": 0.59, "of_which_the_change_from_the_perfect_film_eV": 0.58, "absorption_in_the_perfect_film": {"cross-section_in_Mb_at_every_0.5_eV_from_528_eV": {"r²SCAN, whole hole": "0.00 0.00 0.00 0.00 0.00 0.01 0.03 0.09 0.20 0.36 0.53 0.63 0.69 0.80 0.95 0.97 0.85 0.74 0.81 1.08 1.14 0.90 0.71 0.62 0.61 0.61 0.57 0.51 0.49 0.46 0.38 0.29 0.25 0.27 0.28 0.27 0.26 0.25 0.26 0.25 0.27", "r²SCAN, half a hole": "0.00 0.00 0.00 0.00 0.01 0.03 0.07 0.15 0.25 0.37 0.46 0.55 0.65 0.75 0.87 0.95 0.88 0.74 0.85 1.15 1.31 1.19 1.00 0.89 0.87 0.85 0.76 0.70 0.66 0.58 0.45 0.36 0.36 0.35 0.33 0.32 0.31 0.30 0.28 0.29 0.32", "LAK, whole hole": "0.00 0.00 0.00 0.00 0.00 0.01 0.03 0.10 0.21 0.38 0.54 0.63 0.68 0.80 0.93 0.91 0.80 0.71 0.77 1.03 1.11 0.88 0.69 0.60 0.58 0.59 0.56 0.50 0.47 0.44 0.38 0.29 0.24 0.26 0.27 0.26 0.25 0.25 0.25 0.24 0.27"}, "peaks_in_eV_(and_Mb)": {"r²SCAN, whole hole": "535.3 (0.99), 537.8 (1.17)", "r²SCAN, half a hole": "535.5 (0.95), 538.0 (1.31)", "LAK, whole hole": "535.2 (0.95), 537.8 (1.13)"}, "edge_eV": {"r²SCAN, whole hole": 532.17, "r²SCAN, half a hole": 531.99, "LAK, whole hole": 532.14}, "mean_energy_eV": {"r²SCAN, whole hole": 538.49, "r²SCAN, half a hole": 538.83, "LAK, whole hole": 538.46}}, "absorption_with_the_defect": {"cross-section_in_Mb_at_every_0.5_eV_from_528_eV": {"r²SCAN, whole hole": "0.00 0.00 0.00 0.00 0.00 0.00 0.01 0.04 0.11 0.25 0.53 0.75 0.80 0.90 1.02 1.05 1.04 0.93 0.88 0.98 1.01 0.81 0.62 0.56 0.54 0.53 0.50 0.45 0.40 0.37 0.36 0.34 0.30 0.28 0.33 0.35 0.33 0.32 0.33 0.34 0.32", "r²SCAN, half a hole": "0.00 0.00 0.00 0.00 0.00 0.01 0.04 0.08 0.16 0.32 0.52 0.62 0.68 0.82 0.92 1.05 1.12 1.03 1.01 1.21 1.28 1.07 0.85 0.76 0.75 0.74 0.68 0.59 0.52 0.49 0.45 0.39 0.35 0.38 0.41 0.40 0.38 0.39 0.40 0.37 0.34", "LAK, whole hole": "0.00 0.00 0.00 0.00 0.00 0.00 0.01 0.04 0.11 0.27 0.55 0.75 0.81 0.92 1.00 1.00 0.99 0.89 0.84 0.93 0.96 0.79 0.61 0.54 0.52 0.51 0.48 0.44 0.39 0.36 0.35 0.33 0.30 0.27 0.31 0.34 0.33 0.32 0.33 0.33 0.31"}, "peaks_in_eV_(and_Mb)": {"r²SCAN, whole hole": "535.7 (1.06), 537.8 (1.03), 545.4 (0.35)", "r²SCAN, half a hole": "535.9 (1.12), 537.8 (1.29), 545.1 (0.41)", "LAK, whole hole": "535.7 (1.00), 537.8 (0.98)"}, "edge_eV": {"r²SCAN, whole hole": 532.5, "r²SCAN, half a hole": 532.31, "LAK, whole hole": 532.46}, "mean_energy_eV": {"r²SCAN, whole hole": 538.59, "r²SCAN, half a hole": 538.88, "LAK, whole hole": 538.56}}, "change_from_the_perfect_film_eV": {"edge": {"r²SCAN, whole hole": 0.33, "r²SCAN, half a hole": 0.32, "LAK, whole hole": 0.32}, "mean energy": {"r²SCAN, whole hole": 0.1, "r²SCAN, half a hole": 0.05, "LAK, whole hole": 0.1}}, "run_times": ["r²SCAN ground state, with core levels and field gradients, in VASP, 2 runs (161 to 162 atoms): 504 to 530 s each on 16 vCPUs (Intel Xeon).", "r²SCAN single point with a core hole, and its absorption at that density, in VASP, 2 runs (161 to 162 atoms): 1,377 to 2,324 s each on 16 vCPUs (AMD EPYC).", "r²SCAN single point with half a core hole, and its absorption at that density, in VASP, 2 runs (161 to 162 atoms): 2,005 to 2,257 s each on 16 vCPUs (Intel Xeon).", "LAK single point with a core hole, and its absorption at that density, in VASP, 2 runs (161 to 162 atoms): 1,886 to 3,046 s each on 16 vCPUs (Intel Xeon).", "LAK ground state, with core levels and field gradients, in VASP, 2 runs (161 to 162 atoms): 614 to 728 s each on 16 vCPUs (AMD EPYC, Intel Xeon)."]}